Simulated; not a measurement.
{"formula": "Hf2Zr8Ti", "space_group": "C2/m", "property": "magnetic ground state among collinear orders", "method": {"name": "r²SCAN", "program": "dft", "known_error": "On metals with no moment on V to Ni or in an f shell in our tests, it told rightly whether a magnet has a net moment or is an antiferromagnet in 4 of 7, gave moments to 7 of 18 that have no magnetic order, and made weak magnets' moments several times too large. Its competing phases and elements may have used any of our builds. Put on one zero, their energies agreed within 0.13 meV per atom in nine of ten, but about one magnetic run in fifty ended in another state."}, "notes": ["The moments are spins alone, and a site's is that within a sphere whose radius is about 0.4 of its atom's shortest bond.", "A label such as Zr1 counts that element's sites, in the structure's order.", "The values with spin–orbit coupling rest on a further run, with no atom moved and the spins started along c. All the others leave it out.", "r²SCAN can give a metal moments that are too large, or that the real one lacks, and can choose the wrong order."], "caution": "Some of these results are doubtful; see the notes after them.", "values": {"magnetic_order": "antiferromagnetic", "kind_of_order_is_decided_in_this_method": true, "net_moment_μB_per_formula_unit": 0.0, "site_moments_μB": {"Hf": [0.13, -0.13], "Zr1": [0.12, -0.12], "Zr2": [0.06, -0.06], "Ti": [1.42, -1.42]}, "with_spin_orbit": {"sizes_of_spin_moments_μB": {"Ti": 1.41}}, "without_it_on_the_same_k_points": {"sizes_of_spin_moments_μB": {"Ti": 1.41}}, "list_of_orders": [{"order": "the ground state's order (spins opposed in none of the Ti–Ti pairs at 5.06 Å, none at 5.78 Å and all at 8.94 Å)", "energy_meV_per_magnetic_atom": -8.1}, {"order": "parallel spins", "energy_meV_per_magnetic_atom": 0}, {"order": "spins opposed in none of the Ti–Ti pairs at 5.06 Å, all at 5.78 Å and all at 8.94 Å", "energy_meV_per_magnetic_atom": 5.5}, {"order": "spins opposed in none of the Ti–Ti pairs at 5.06 Å, all at 5.78 Å and none at 8.94 Å", "energy_meV_per_magnetic_atom": 11.7}, {"order": "spins opposed in all of the Ti–Ti pairs at 5.06 Å, none at 5.78 Å and half at 8.94 Å", "energy_meV_per_magnetic_atom": 14.1}]}, "structure": {"cell": {"a": 17.146, "b": 5.057, "c": 5.776, "beta": 86.46}, "sites": [["Hf", "4i", 0.4553, 0, 0.2706], ["Zr", "4i", 0.0771, 0, 0.3998], ["Zr", "4i", 0.1632, 0, 0.8634], ["Zr", "4i", 0.2613, 0, 0.3349], ["Zr", "4i", 0.3525, 0, 0.81], ["Ti", "2a", 0, 0, 0]], "relaxed_in": "r²SCAN", "starting_structure": "a calculated one from the Alexandria database"}, "ground_state": {"method": "r²SCAN", "program": "dft", "energy_above_hull_meV_per_atom": 96}, "notes_on_the_results": {"notes": ["By their coarse meshes of k-points, the list's energies can be several meV off.", "Spins are parallel out to 7.68 Å, and opposed in all of the Ti–Ti pairs at 8.94 Å and in none at 10.11 Å. The spins form alternating (100) layers, 8.6 Å apart.", "This is the lowest state found from 11 collinear starts. The list's distances and energies, per Ti, are from rougher runs with fewer k-points, on the structure relaxed from parallel spins. With the full k-points, and relaxed only where that promised a gain, this state lies 4.9 meV per Ti below parallel spins. Relaxing this order promised next to no gain, so its structure is the one to which the parallel start relaxed. The list leaves out further states, from +41 up."]}}